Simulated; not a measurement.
{"formula": "NbMoRh6", "space_group": "P4/mmm", "property": "Bader charges", "method": {"name": "r²SCAN, with Bader's analysis of the density", "program": "our DFT code", "known_error": "In our tests on over 100 crystals, our DFT code's and VASP's mean charges of an element differed by 0.01 e in the median, and by about 0.3 e at most, in perchlorates, where our DFT code's match a calculation with all the electrons."}, "notes": ["A Bader charge is not an oxidation state: in a salt it's usually smaller, and in an alloy it also counts how the atoms share the space.", "Our own script averages the atoms' charges, and gives any maximum of the density on a bond between two like atoms of a non-metal or metalloid to those atoms.", "Electrons between the atoms, as in an electride, count as an atom's unless the density has a maximum there."], "values": {"mean_charges_e": {"Nb": 1.49, "Mo": 1.04, "Rh": -0.42}, "mean_basin_volumes_Å3": {"Nb": 12.0, "Mo": 12.6, "Rh": 14.9}}, "structure": {"cell": {"a": 5.444, "c": 3.846}, "sites": [["Nb", "1a", 0, 0, 0], ["Mo", "1c", 0.5, 0.5, 0], ["Rh", "2f", 0, 0.5, 0], ["Rh", "4k", 0.2539, 0.2539, 0.5]], "relaxed_in": "r²SCAN", "starting_structure": "a calculated one from the Alexandria database"}, "ground_state": {"method": "r²SCAN", "program": "our DFT code", "energy_above_hull_meV_per_atom": 30, "magnetic_order": "none"}, "run_times": {"this_property": ["Our DFT code, r²SCAN single point with Bader charges (8 atoms, 784 k-points): 30 s on 4 vCPUs (Intel Xeon)."]}}